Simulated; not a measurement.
{"formula": "V12Pt3Si", "space_group": "Pmmm", "property": "optical response and colour of a metal", "method": {"name": "r²SCAN", "program": "dft", "known_error": "In our tests on 21 metals, its reflectance near 633 nm missed the measured one by 4 percentage points in the median, but by 19 to 28 in copper, TiN and AuAl₂, and in an earlier test by 38 in VN."}, "notes": ["The spectrum is that of independent particles, without local fields or spin–orbit coupling. The free electrons' damping isn't calculated, but taken as 0.1 eV. The transitions between bands are smeared by 0.1 eV, and their lifetimes, which would smooth peaks and dips, are left out.", "A reflectance is a flat surface's at normal incidence, and the colour is that of its mirror reflection in daylight. They and ε are means over polarisations. The film is free-standing and has that mean ε, and the sunlight is AM1.5G. The sphere is far smaller than the wavelength, and a value for a range is a mean over photon energy.", "The lowest plasmon is taken as the first energy at which ε₁ rises through zero with an ε₂ under 2, or under 5 if that zero is sharp. The strongest peak of energy loss can lie far higher. Over 8 eV ε₁ often grazes zero, so the plasmon can be many eV wide, and another zero could have counted. Its energy hasn't been tested against measurement."], "structure": {"cell": {"a": 4.751, "b": 4.766, "c": 9.519}, "sites": [["V", "2i", 0.2511, 0, 0], ["V", "2j", 0.2547, 0, 0.5], ["V", "2r", 0, 0.5, 0.1219], ["V", "2r", 0, 0.5, 0.3727], ["V", "4v", 0.5, 0.2504, 0.2576], ["Pt", "1f", 0.5, 0.5, 0], ["Pt", "2q", 0, 0, 0.2478], ["Si", "1h", 0.5, 0.5, 0.5]], "relaxed_in": "r²SCAN", "starting_structure": "a guess, made by putting other elements into another crystal's structure, and relaxing or resizing it with learned potentials"}, "values": {"unscreened_plasma_energy_of_free_electrons_eV": 2.32, "least_unscreened_plasma_energy_over_polarisations_eV": 1.9, "polarisation_of_plasmon_and_onset": "along b", "lowest_plasmon_eV": 15.96, "interband_onset_eV": null, "reflectance_percent": {"450 nm": 63, "550 nm": 68, "633 nm": 67, "650 nm": 67}, "permittivity_at_633_nm": {"ε1": -6.7, "ε2": 42}, "interband_ε2": {"0.5 eV": 104, "0.75 eV": 76, "1 eV": 66, "1.25 eV": 55, "1.5 eV": 48, "2 eV": 41, "3 eV": 17, "5 eV": 9.6}, "plasmonic_quality_−ε1/ε2_at_633_nm": 0.16, "colour_CIELAB": {"L*": 86, "a*": -2, "b*": 4, "C*": 4}, "sunlight_absorbed_by_an_opaque_piece_percent": 33, "daylight_through_a_10_nm_film_percent": 11, "width_of_hyperbolic_range_eV": 0.0, "absorption_of_a_small_sphere_in_water_um2_per_um3": {"400 to 700 nm": 10, "700 to 1350 nm": 2.7}, "mean_interband_ε2_from_800_to_2500_nm": 66}, "ground_state": {"method": "r²SCAN", "program": "dft", "energy_above_hull_meV_per_atom": 0, "magnetic_order": "none"}, "notes_on_the_results": {"notes": ["The free electrons' plasma energy is 2.32 eV (2.5 along a, 2.5 along b and 1.9 along c). The plasmon is given for light polarised along b, where the crystal conducts best. That polarisation's ε₁ first rises through zero at 0.59 eV, but with an ε₂ of 89 that is too damped to count as a plasmon. The lowest zero that is sharp, or has little loss, is the plasmon at 15.96 eV.", "For light polarised along b, the ε₂ of the transitions between bands is already over 1 at 0.3 eV, the lowest energy that is looked at, so no onset is given. A clear window, in which it stays under 1 just above the plasmon, is looked for only where the plasmon lies under 5 eV.", "The absorption of a small sphere of it in water has no strong, clear peak between 0.5 and 5 eV, but rises to 54 μm² per μm³ by 5 eV. The sphere's plasmon needs ε₁ near −3.5 and a small ε₂.", "From 1.23 eV to 1.75 eV, ε₁ is negative for one polarisation and positive for another, and that is the widest of several such stretches. But to count as hyperbolic it has to be larger in size than ε₂ in both, and no such range is 0.05 eV wide. Within that stretch it comes nearest at 1.36 eV, where ε is 3.6 + 50i along a, −2.8 + 52i along b and 5.6 + 49i along c."]}, "run_times": {"this_property": ["r²SCAN single point with independent-particle optics (16 atoms, 294 k-points, 147-point k-mesh for the optics, 251 bands, k·p interpolation between the k-points): 3.0 min on 4 vCPUs (AMD EPYC)."]}}